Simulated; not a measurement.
{"formula": "Sr2CoWO6", "space_group": "C2/m", "property": "electronic permittivity and Born charges", "method": {"name": "HSE06 perturbation theory, with the ions held, on the structure from r²SCAN+U (U = 2.3 eV on Co and 3 eV on W), in its magnetic order", "program": "dft", "known_error": "In our tests of HSE06 on 15 magnetic insulators, beside four in which it gave no value or didn't finish, the electronic permittivity was typically 6% from the measured one, and no crystal's mean error was much over 10%, except in two compounds of Eu, whose values were 20 and 51% too high."}, "notes": ["The indices and the reflectance, at normal incidence, hold well below the gap and above the vibrations, and the polarisability is by Clausius and Mossotti's relation. A single permittivity is a mean over directions, and the single index and the reflectance follow from the mean electronic permittivity. The principal indices are listed lowest first, and the birefringence is their spread.", "Tensors have x along a and y in the plane of a and b, and a Born tensor is that of the atom at its site's listed position, with a row for each direction of the field. An element's sites are numbered in the structure's order.", "The structure's stability wasn't tested in HSE06.", "The values leave out spin–orbit coupling.", "The remaining notes are on the crystal's structure and ground state.", "A measured crystal that otherwise matches it is reported with a distortion to a lower symmetry, which the calculated one lacks.", "In our tests on oxides, the gap in r²SCAN with a U missed measured ones by 0.5 eV on average, and was about as often too wide as too narrow.", "r²SCAN+U can choose the wrong magnetic order, or give one to a crystal that really has none.", "With a U, an order of the d orbitals can distort a crystal far more than it really does."], "structure": {"cell": {"a": 9.717, "b": 5.596, "c": 5.647, "beta": 125.52}, "sites": [["Sr", "4i", 0.2512, 0, 0.7556], ["Co", "2a", 0, 0, 0], ["W", "2d", 0, 0.5, 0.5], ["O", "4i", 0.2608, 0, 0.3175], ["O", "8j", 0.03, 0.2595, 0.7683]], "relaxed_in": "r²SCAN+U (U = 2.3 eV on Co and 3 eV on W)", "starting_structure": "a calculated one from the Materials Project"}, "values": {"electronic_permittivity": 4.39, "refractive_index": 2.09, "principal_refractive_indices": [2.088, 2.093, 2.101], "birefringence": 0.013, "reflectance_below_the_gap": 0.125, "electronic_polarisability_Å3_per_formula_unit": 15.8, "electronic_permittivity_tensor": [[4.36, 0, -0.01], [0, 4.38, 0], [-0.01, 0, 4.41]], "born_charges_e": [{"site": "Sr", "mean": 2.57, "tensor": [[2.55, 0, -0.12], [0, 2.57, 0], [0.03, 0, 2.59]]}, {"site": "Co", "mean": 2.69, "tensor": [[2.65, 0, 0.17], [0, 2.61, 0], [-0.17, 0, 2.79]]}, {"site": "W", "mean": 7.49, "tensor": [[7.44, 0, -0.05], [0, 7.45, 0], [0.14, 0, 7.57]]}, {"site": "O1", "mean": -2.56, "tensor": [[-3.76, 0, -0.94], [0, -1.64, 0], [-1.0, 0, -2.28]]}, {"site": "O2", "mean": -2.55, "tensor": [[-1.92, -0.58, 0.5], [-0.53, -2.98, 1.11], [0.49, 1.09, -2.75]]}]}, "ground_state": {"method": "r²SCAN+U", "program": "dft", "energy_above_hull_meV_per_atom": 0, "magnetic_order": "antiferromagnetic"}, "notes_on_the_results": {"notes": ["The remaining notes are on the crystal's structure and ground state.", "The crystal's relaxation began in space group Fm-3m with 10 atoms in the primitive cell, and didn't keep that symmetry."]}, "run_times": {"this_property": ["HSE06 single point (20 atoms, 24 k-points, spin-polarised): 6.6 min on 16 vCPUs (Intel Xeon).", "HSE06 DFPT permittivity and Born charges with their ground state (20 atoms, 24 k-points, further k-points of its own for the field's response, spin-polarised): 10 min on 32 vCPUs (Intel Xeon).", "Together these used 7.3 vCPU-hours."]}}